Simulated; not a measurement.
{"formula": "TaRh3", "space_group": "Pm-3m", "property": "phonon-limited electrical resistivity", "method": {"name": "Harmonic phonons and their coupling to the electrons by linear response in r²SCAN, without spin–orbit coupling, and then the Boltzmann equation, whose result our own script scales to the converged plasma energy", "program": "dft", "known_error": "In our tests it gave 0.35 to 1.6 times the measured resistivities of 37 compounds, and typically 0.85 times."}, "notes": ["The mesh of phonons stands for a supercell 12 Å wide. The electrons' smearing of 0.4 eV, with which the phonons were calculated, can hide a weak charge-density wave. For the sums over the Fermi surface, the phonons and their coupling were interpolated onto a much denser mesh.", "The wire is a square one along an edge of the cubic cell, whose walls scatter every electron diffusely. Wires in other directions may differ: in our two tests on cubic metals, they gave up to 7% more in NiAl, and about twice as much in ReO₃.", "Spin–orbit coupling is left out, which may matter with Ta.", "In our tests on 20 superconductors, λ in r²SCAN was typically 1.5 times the value inferred from experiment."], "caution": "Some of these results are doubtful; see the notes after them.", "structure": {"cell": {"a": 3.864}, "sites": [["Ta", "1a", 0, 0, 0], ["Rh", "3c", 0, 0.5, 0.5]], "relaxed_in": "r²SCAN", "starting_structure": "a measured one from the Crystallography Open Database"}, "values": {"resistivity_300K_microohm_cm": 8.4, "resistivity_rise_300K_percent_per_K": 0.37, "resistivity_77K_microohm_cm": 1.1, "resistivity_of_8nm_wire_along_best_of_three_axes_300K_microohm_cm": 20, "current_weighted_mean_free_path_300K_nm": 14, "drude_lifetime_300K_fs": 18, "electronic_thermal_conductivity_by_wiedemann_franz_300K_W_per_m_K": 87, "plasma_energy_eV": 5.6, "root_mean_square_fermi_speed_1e6_m_per_s": 0.62, "states_of_both_spins_at_fermi_level_per_eV_per_atom": 0.46, "electron_phonon_coupling_lambda": 0.24, "transport_electron_phonon_coupling": 0.24, "phonon_energy_below_which_half_of_the_transport_coupling_lies_meV": 21, "phonon_energy_below_which_half_of_the_resistivity_at_77K_lies_meV": 20}, "ground_state": {"method": "r²SCAN", "program": "dft", "energy_above_hull_meV_per_atom": 0, "magnetic_order": "none"}, "notes_on_the_results": {"notes": ["In μΩ cm, the resistivity is 1207 times the transport coupling, λ_tr, over the square of the plasma energy in eV, times 0.94 for how fully 300 K excites the phonons, and times 0.98 for the rest: the current favours the states that scatter least, and the bands change within kT of the Fermi level. The rise with temperature and the value at 77 K are by Ziman's formula, which at 77 K lay 10 to 80% above the full Boltzmann equation in our tests.", "The mean free path isn't scaled to the converged plasma energy, and its convergence with the mesh for the Fermi surface wasn't checked. With an eighth of the points on the mesh for the Fermi surface, the resistivity comes out within 1%, and the wire's differs by 2%. The full mesh's density of states is within 3% of the converged one. The phonons' own mesh wasn't refined. The phonons were calculated directly at none of the wavevectors that would double the primitive cell, so an instability there could be missed."]}, "run_times": {"this_property": ["r²SCAN single point (4 atoms, 256 k-points): 4 s on 4 vCPUs (Intel Xeon 6975P-C).", "r²SCAN relaxation, 2 runs (4 atoms, 4 steps): 5 s (686 k-points) and 12 s (3,456 k-points) on 4 vCPUs (Intel Xeon).", "r²SCAN DFPT electron–phonon coupling with its ground state, Boltzmann resistivity and Eliashberg equations (4 atoms, 9×9×9 k-mesh, 3×3×3 q-mesh, 26×26×26 fine k- and q-mesh): 15 min on 16 vCPUs (AMD EPYC).", "Together these used 3.9 vCPU-hours."]}}